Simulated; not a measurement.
{"formula": "Sc2Pd2Au", "space_group": "C2/c", "property": "plasma frequency and Fermi velocity", "method": {"name": "r²SCAN", "program": "The DFT code and BoltzTraP2 26.3.1", "known_error": "In our tests on 28 metals, its plasma frequencies missed the measured ones by 13% in the median and were mostly too high, most of all in the magnets Fe and FeSn, at 1.7 and 2.6 times the measured."}, "notes": ["BoltzTraP2 interpolated the bands from 2414 irreducible k-points. The sums over the Fermi surface are at 300 K, without spin–orbit coupling. The plasma frequency is Drude's, unscreened. All electrons are taken to have one mean free path λ, which isn't calculated. Correlations that make electrons heavier are left out."], "structure": {"cell": {"a": 9.598, "b": 5.361, "c": 7.511, "beta": 111.76}, "sites": [["Sc", "8f", 0.1627, 0.147, 0.1487], ["Pd", "8f", 0.1229, 0.3692, 0.4785], ["Au", "4e", 0, 0.7835, 0.25]], "relaxed_in": "r²SCAN", "starting_structure": "a calculated one from the Alexandria database"}, "values": {"plasma_frequency_eV": 3.24, "rms_fermi_velocity_1e5_m_per_s": 3.81, "resistivity_times_mean_free_path_1e-16_ohm_m2": 19.0, "lowest_plasma_frequency_eV": 2.39, "highest_plasma_frequency_eV": 3.66, "resistivity_times_mean_free_path_along_best_axis_1e-16_ohm_m2": 15.4, "resistivity_times_mean_free_path_along_worst_axis_1e-16_ohm_m2": 30.3}, "ground_state": {"method": "r²SCAN", "program": "dft", "energy_above_hull_meV_per_atom": 71, "magnetic_order": "none"}, "notes_on_the_results": {"notes": ["The plasma frequency is 3.66 eV at 10° from the normal to the ab plane, 3.52 along b and 2.39 at 10° from a, with a root mean square of 3.24. On their own k-mesh, these sums have 0.50 states per eV and atom at the Fermi level.", "The resistivity times λ is 15.4 × 10⁻¹⁶ Ω m² at 7° from the normal to the ab plane, 16.7 along b and 30.3 at 7° from a, with a harmonic mean of 19.0."]}, "run_times": {"this_property": ["r²SCAN single point with band energies, 9 runs (10 atoms, 240 k-points): from 21 s (bands at 320 k-points) to 39 s (bands at 805 k-points) on 16 vCPUs (Intel Xeon), summing to 4.2 min.", "BoltzTraP2, band interpolation and Boltzmann transport, 4 runs (10 atoms, 7 bands): from 3 s (116 irreducible k-points) to 22 s (2,414 irreducible k-points) on 4 vCPUs (AMD EPYC), summing to 34 s.", "Together these used 70 vCPU-minutes."]}}